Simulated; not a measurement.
{"formula": "Sc2Nb3Ge4", "space_group": "Pnma", "property": "core-level shift in X-ray photoemission", "of": {"line": "Sc 2p", "reference": "scandium, in space group 194"}, "method": {"name": "r²SCAN without spin–orbit coupling, with a core electron lifted to the Fermi level on one atom in a supercell of 72 atoms, and the valence electrons relaxed (ΔSCF). Our own script subtracts the reference crystal's result", "program": "VASP 6.6.1", "known_error": "In our tests on 43 lines of metals it missed the measured shifts by 0.3 eV on average, and Pd's and Pt's in intermetallics were about 0.6 too high."}, "notes": ["A positive shift is a higher binding energy than the reference's. The initial-state part is from the level's depth in the ground state, and the screening part is positive where the hole is screened less well than in the reference. Satellites, vibrations and surfaces are left out.", "The level's depth is from the crystal's own cell, and the screening part from two runs of the supercell with the same settings, with the hole and without. There the hole's atom is a species of its own, and the others may have softer PAW files.", "The reference was calculated at its measured structure."], "values": {"binding_energy_from_the_fermi_level_eV": 398.66, "binding_energy_shift_eV": 0.36, "initial_state_part_eV": 0.08, "screening_part_eV": 0.28, "counted_from": "the Fermi level", "reference_counted_from": "the Fermi level"}, "structure": {"cell": {"a": 6.829, "b": 13.271, "c": 7.006}, "sites": [["Sc", "8d", 0.0066, 0.0947, 0.1772], ["Nb", "4c", 0.1667, 0.25, 0.5111], ["Nb", "8d", 0.157, 0.6261, 0.3282], ["Ge", "4c", 0.0431, 0.25, 0.8884], ["Ge", "4c", 0.3072, 0.25, 0.1469], ["Ge", "8d", 0.1821, 0.0396, 0.5342]], "relaxed_in": "r²SCAN", "starting_structure": "a calculated one from the Materials Project"}, "ground_state": {"method": "r²SCAN", "program": "our DFT code", "energy_above_hull_meV_per_atom": 0, "magnetic_order": "none"}, "run_times": {"this_property": ["VASP, r²SCAN ground state with its core levels, 2 runs: 26 s (2 atoms, 5,200 k-points) and 42 min (36 atoms, 144 k-points) on 16 vCPUs (AMD EPYC).", "VASP, r²SCAN ΔSCF core-level binding energy from a ground state and a core-hole run, 2 runs: 11 min (36 atoms, 48 k-points) and 53 min (72 atoms, 32 k-points) on 16 vCPUs.", "Together these used 28 vCPU-hours.", "Its runs, timed or not, include those on its reference."]}}